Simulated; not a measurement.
{"formula": "DyPS4", "space_group": "I4_1/acd", "property": "relaxed structure and formation energy", "method": {"name": "r²SCAN", "program": "our DFT code", "known_error": "On compounds of trivalent lanthanides with 4f in the core in our tests, it missed measured volumes by 1.5% and five formation enthalpies by 0.1 eV per atom on average. Its competing phases and elements may have used any of our builds. Put on one zero, their energies agreed within 0.13 meV per atom in nine of ten, but about one magnetic run in fifty ended in another state."}, "notes": ["A learned potential took the relaxation's first steps, and DFT finished it. No distortion of lower symmetry was looked for, except any that an order of spins or orbitals brings, so the crystal may be unstable against one.", "The hull is built from a list of measured and predicted phases of these elements, in the same method. Most of those were relaxed by a learned potential and then loosely by DFT, which in a few left the potential's cell as it was.", "A label such as Dy1 counts that element's sites, in the structure's order.", "Dy is calculated as trivalent, with its 4f electrons held in the core, so their moment and levels are left out. Its PAW file is pslibrary's, regenerated with an added f projector that was set by agreement with VASP.", "Holding 4f in the core leaves false steps in formation energy from one lanthanide to the next. The energy above the hull mostly cancels these steps. A frozen 4f shell overstates the lanthanides' contraction. In our r²SCAN tests against measured cells, insulators' volumes were typically 2% too large with Pr or Nd and 1 to 2% too small with Dy to Tm, against 0.5% too large with Y, La or Lu.", "The gap in r²SCAN is usually too narrow, but the 4f levels that are left out, above all Pr's and Tb's, can really lie inside a wide gap, and make the real one narrower still."], "values": {"formation_energy_eV_per_atom": -1.224, "energy_above_hull_meV_per_atom": 0, "band_gap_eV": 2.57, "gap_is_direct": false, "least_direct_gap_eV": 2.59, "density_g_per_cm3": 3.9, "volume_Å3_per_atom": 22.82, "magnetic_order_without_4f_moments": "none", "dimensions_of_bonding": 3, "is_polar": false, "nearest_neighbours_Å": {"P–S": 2.03, "Dy–S": 2.81}, "neighbours": {"Dy1": "8 S (4 at 2.81 and 4 at 3.00 Å)", "Dy2": "8 S at 2.90 Å", "P": "4 S (2 at 2.03 and 2 at 2.04 Å)", "S1": "1 P at 2.03 Å and 2 Dy at 2.81 and 2.90 Å", "S2": "1 P at 2.04 Å and 2 Dy at 2.90 and 3.00 Å"}, "lowest_mixture_of_other_formulas": [{"formula": "P4S10", "space_group": "P-1", "share_of_atoms": 0.583, "formation_energy_eV_per_atom": -0.221, "structure_is_from": "the Materials Project"}, {"formula": "Dy2S3", "space_group": "Ia-3", "share_of_atoms": 0.417, "formation_energy_eV_per_atom": -2.412, "structure_is_by_analogy": true}], "energy_above_that_mixture_meV_per_atom": -90}, "measured": ["Measured at an unlisted temperature: a = 10.730 Å and c = 19.111 Å (LeBret et al., Inorganica Chimica Acta 343, 141, 2003; COD 1534470). The relaxed volume is 0.5% smaller. In the measured cell, the relaxed fractional coordinates put every atom within 0.04 Å of its measured place.", "Measured: volume 22.92 Å³/atom (diffraction)."], "structure": {"origin_choice": 2, "cell": {"a": 10.723, "c": 19.05}, "sites": [["Dy", "8a", 0, 0.25, 0.375], ["Dy", "8b", 0, 0.25, 0.125], ["P", "16e", 0.0376, 0, 0.25], ["S", "32g", 0.0661, 0.0042, 0.8394], ["S", "32g", 0.0878, 0.1134, 0.0033]], "relaxed_in": "r²SCAN", "before_relaxation": {"source": "a measured one from the Crystallography Open Database", "space_group": "I4_1/acd", "origin_choice": 2, "cell": {"a": 10.73, "c": 19.111}, "sites": [["Dy", "8a", 0, 0.25, 0.375], ["Dy", "8b", 0, 0.25, 0.125], ["P", "16e", 0.0372, 0, 0.25], ["S", "32g", 0.0683, 0.0031, 0.8381], ["S", "32g", 0.0894, 0.1114, 0.0037]]}}, "notes_on_the_results": {"notes": ["Through its 8 S, each Dy shares edges with 2 Dy and 4 P, and corners with 4 Dy. Through its 4 S, P shares edges with 4 Dy.", "The formation energy is relative to hcp Dy (taken without spin, though weak 5d moments would lower that metal by about 20 meV per atom in r²SCAN with 4f frozen), black P (measured enthalpies usually start from red P or else from white P, which lies higher) and orthorhombic S₈.", "Another structure of this formula, one built by analogy with a form of LuPS₄, in space group P2_1/c, is level with the crystal, and its volume is about 9% larger.", "The relaxed crystal is itself among the listed phases, one from the Materials Project, and the Materials Project or the COD lists a sample in its space group.", "No moments survive from a start with parallel spins.", "The band gap is indirect, from the zone-boundary point k = (0, 0, 1) to a point near k = (0.27, 0.07, 1). At their nearest, the two edges' k-points lie 0.16 Å⁻¹ apart. The least direct gap lies at a point near k = (0.2, 0, 1). Here k is in the reciprocal axes of the conventional cell."]}, "run_times": {"relaxation_and_ground_state": ["The learned potential PET-OMat, first guess at the structure, which DFT may not use (48 atoms): 11 s on 4 vCPUs (AMD EPYC).", "Our DFT code, r²SCAN single point, 2 runs (48 atoms): 15 s (36 k-points) and 33 s (16 k-points, spin-polarised) on 16 vCPUs (AMD EPYC).", "Our DFT code, r²SCAN relaxation (48 atoms, 16 k-points, 5 steps): 16 s on 16 vCPUs (AMD EPYC).", "Our DFT code, r²SCAN single point with band energies, 2 runs (48 atoms, 16 k-points): 20 s (bands at 19 k-points) and 27 s (bands at 32 k-points) on 16 vCPUs (AMD EPYC).", "Together these used 30 vCPU-minutes."]}}